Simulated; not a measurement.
{"formula": "SnB2S4", "space_group": "P2_1/c", "property": "surface energy and band edges", "of": {"face": "(1 1 0)", "termination": "SnB, with SnS at 0.31 Å beneath it as cut"}, "method": {"name": "r²SCAN on a slab, with HSE06 for the band edges that are marked so", "program": "dft", "known_error": "In our tests on ten faces, ionisation energies were on average 0.4 eV off in HSE06 and 0.8 in r²SCAN, and up to 1.1 and 1.7 too low (MgO), and seven faces' affinities 0.3 and 0.4 eV off on average, and up to 0.9 and 1.2; the surface energy is untested."}, "notes": ["The band edges are the crystal's own, and leave out the face's states in the gap.", "The cut breaks 6.4 Sn–S (2.70 to 2.98 Å) and 2.1 B–S (1.94 Å) bonds per nm², for the two new faces together.", "The slab is bare and stoichiometric. A learned potential (PET-OMat) chose its cut and starting positions, from which r²SCAN relaxed it, with its middle held. A reconstruction may have been missed.", "The values leave out spin–orbit coupling.", "The remaining notes are on the crystal's structure and ground state.", "The gap in r²SCAN is typically 20 to 30% too narrow, by our tests."], "caution": "Some of these results are doubtful; see the notes after them.", "structure": {"cell": {"a": 6.526, "b": 14.295, "c": 6.06, "beta": 111.56}, "sites": [["Sn", "4e", 0.2196, 0.1113, 0.2548], ["B", "4e", 0.2713, 0.7281, 0.8214], ["B", "4e", 0.4686, 0.5803, 0.5816], ["S", "4e", 0.0874, 0.7374, 0.0051], ["S", "4e", 0.2668, 0.0062, 0.8578], ["S", "4e", 0.3771, 0.6003, 0.8445], ["S", "4e", 0.4679, 0.1952, 0.0406]], "relaxed_in": "r²SCAN", "starting_structure": "a guess, made by putting other elements into another crystal's structure, and relaxing or resizing it with learned potentials", "slab": {"atoms": 84, "thickness_A": 16.8, "surface_cell": {"a": 6.06, "b": 15.71, "gamma": 98.8}}}, "values": {"surface_energy_J_per_m2": 0.21, "ionisation_energy_eV": 5.38, "electron_affinity_eV": 3.4, "ionisation_energy_hse06_eV": 5.63, "electron_affinity_hse06_eV": 3.19, "gap_at_face_eV": 1.83, "empty_surface_states_below_conduction_bottom_eV": 0.15, "tensile_surface_stress_averaged_over_directions_N_per_m": 0.5, "outer_atoms_move_out_from_slab_middle_A": {"B": -0.58, "Sn": 0.07}}, "ground_state": {"method": "r²SCAN", "program": "dft", "energy_above_hull_meV_per_atom": 19, "magnetic_order": "none"}, "notes_on_the_results": {"notes": ["The surface stress isn't converged with thickness: a thinner slab gives 0.2 N/m.", "Another cut of this face, which the learned potential puts about as low or lower, wasn't calculated to the end or failed a check."]}, "run_times": {"this_property": ["The learned potential PET-OMat, first guess at the structure, which DFT may not use (28 atoms): 8 s on 4 vCPUs (AMD EPYC).", "The learned potential PET-OMat, screening and relaxations of candidate slabs, 4 runs: from 2.0 min (at most 128 atoms, 1 face) to 9.3 min (at most 128 atoms, 15 faces) on 16 vCPUs, summing to 18 min.", "r²SCAN relaxation in a fixed cell, 7 runs (cell with vacuum): from 22 s (56 atoms, 9 k-points, 5 steps) to 96 s (56 atoms, 6 k-points, 14 steps) on 16 vCPUs (Intel Xeon), summing to 6.2 min.", "r²SCAN single point, 9 runs: from 11 s (56 atoms, 2 k-points, cell with vacuum) to 2.0 min (84 atoms, 8 k-points, cell with vacuum) on 16 vCPUs (Intel Xeon), summing to 6.1 min.", "r²SCAN single point, 4 runs: from 14 s (28 atoms, 4 k-points, cell with vacuum) to 37 s (28 atoms, 32 k-points) on 4 vCPUs (Intel Xeon), summing to 1.9 min.", "r²SCAN single point with band energies, 3 runs (cell with vacuum): from 61 s (56 atoms, 16 k-points, bands at 20 k-points) to 1.9 min (84 atoms, 8 k-points, bands at 17 k-points) on 16 vCPUs (Intel Xeon), summing to 4.0 min.", "r²SCAN single point with band energies, 2 runs (28 atoms, bands at 1 k-point): 23 s (16 k-points) and 24 s (20 k-points) on 4 vCPUs (Intel Xeon).", "HSE06 single point with band energies (28 atoms, 20 k-points, bands at 2 k-points): 55 s on 32 vCPUs (Intel Xeon).", "HSE06 single point, 3 runs (cell with vacuum): from 18 s (28 atoms, 4 k-points) to 49 s (56 atoms, 2 k-points) on 16 vCPUs (Intel Xeon), summing to 1.9 min.", "Together these used 10 vCPU-hours.", "These runs were for 4 cuts of its faces together."]}}